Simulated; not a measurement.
{"formula": "La2ZnNiO6", "space_group": "R-3", "property": "relaxed structure and formation energy", "method": {"name": "r²SCAN+U (U = 2.4 eV on Ni)", "program": "dft", "known_error": "On oxides and halides with a U in our tests, it missed measured formation enthalpies by 0.03 eV per atom and volumes by 1% on average. Its competing phases and elements may have used any of our builds. Put on one zero, their energies agreed within 0.13 meV per atom in nine of ten, but about one magnetic run in fifty ended in another state."}, "notes": ["A learned potential took the relaxation's first steps, and DFT finished it. No distortion of lower symmetry was looked for, except any that an order of spins or orbitals brings, so the crystal may be unstable against one.", "The hull is built from a list of measured and predicted phases of these elements, in the same method. Most of those were relaxed by a learned potential and then loosely by DFT, which in a few left the potential's cell as it was.", "The energies of the metals with a U, and of O₂, F₂ and Cl₂, each have a shift that is fitted to measured formation enthalpies.", "The formation energy is relative to double hcp La, hcp Zn, Ni's fitted energy and O₂'s fitted energy.", "Our list of phases has no other structure of this formula, so none was compared.", "The relaxed crystal is itself among the listed phases, one from the Materials Project.", "In a compound of low-spin Fe, Co or Ni without moments, the gap in r²SCAN+U can be too wide as well as too narrow."], "values": {"formation_energy_eV_per_atom": -2.551, "energy_above_hull_meV_per_atom": 2, "band_gap_eV": 1.26, "gap_is_direct": false, "least_direct_gap_eV": 1.63, "density_g_per_cm3": 7.19, "volume_Å3_per_atom": 11.51, "magnetic_order": "none", "dimensions_of_bonding": 3, "is_polar": false, "nearest_neighbours_Å": {"Ni–O": 1.88, "Zn–O": 2.03, "La–O": 2.44}, "neighbours": {"La": "12 O at 2.44 to 3.06 Å [distorted LaO₁₂ cuboctahedron]", "Zn": "6 O at 2.03 Å [ZnO₆ octahedron]", "Ni": "6 O at 1.88 Å [NiO₆ octahedron]", "O": "1 Ni at 1.88 Å, 1 Zn at 2.03 Å (Ni–O–Zn 162°) and 4 La at 2.44 to 3.06 Å"}, "shortest_distances_of_other_pairs_Å": {"La–Ni": 3.28, "La–Zn": 3.3, "La–La": 3.85, "Zn–Ni": 3.86}, "lowest_mixture_of_other_formulas": [{"formula": "LaNiO3", "space_group": "R-3c", "share_of_atoms": 0.5, "formation_energy_eV_per_atom": -2.478, "structure_is_from": "the Materials Project"}, {"formula": "La2O2(O2)", "space_group": "C2/m", "share_of_atoms": 0.3, "formation_energy_eV_per_atom": -3.24, "structure_is_by_analogy": true}, {"formula": "ZnO", "space_group": "P6_3mc", "share_of_atoms": 0.2, "formation_energy_eV_per_atom": -1.71, "structure_is_from": "the Materials Project"}], "energy_above_that_mixture_meV_per_atom": 2}, "structure": {"cell": {"a": 5.503, "c": 13.16}, "sites": [["La", "6c", 0, 0, 0.2508], ["Zn", "3a", 0, 0, 0], ["Ni", "3b", 0, 0, 0.5], ["O", "18f", 0.0155, 0.4517, 0.2478]], "relaxed_in": "r²SCAN+U (U = 2.4 eV on Ni)", "before_relaxation": {"source": "a calculated one from the Materials Project", "space_group": "R-3", "cell": {"a": 5.541, "c": 13.15}, "sites": [["La", "6c", 0, 0, 0.2511], ["Zn", "3a", 0, 0, 0], ["Ni", "3b", 0, 0, 0.5], ["O", "18f", 0.017, 0.4421, 0.2478]]}}, "notes_on_the_results": {"notes": ["Through its 12 O, La shares faces with 6 La, 4 Zn and 4 Ni, and corners with 12 La. Through its 6 O, Zn shares faces with 8 La, and corners with 6 Ni. Through its 6 O, Ni shares faces with 8 La, and corners with 6 Zn.", "No moments survive from a start with parallel spins.", "Occupations of the d shells' natural orbitals, out of 1 for each spin, with U = 2.4 eV on Ni: Ni, 1.00 × 3, 0.53 × 2 in both spins.", "The band gap is indirect, from a point near k = (0.24, 0.18, 0.06) to the zone-boundary point k = (0, 0.5, 1). The least direct gap lies at the zone-boundary point k = (0, 0.5, 1). Here k is in the reciprocal axes of the conventional cell."]}, "run_times": {"relaxation_and_ground_state": ["The learned potential PET-OMat, first guess at the structure, which DFT may not use (10 atoms): 8 s on 4 vCPUs (AMD EPYC).", "r²SCAN+U single point, 3 runs (10 atoms): from 11 s (4×4×4 k-mesh, spin-polarised) to 15 s (7×7×7 k-mesh) on 4 vCPUs (Intel Xeon), summing to 40 s.", "r²SCAN+U relaxation (10 atoms, 80 k-points, 6 steps): 4 s on one H100 GPU.", "r²SCAN+U single point with band energies, 2 runs (10 atoms, 7×7×7 k-mesh): 9 s (bands at 92 k-points) and 21 s (bands at 15 k-points) on 4 vCPUs (Intel Xeon).", "r²SCAN+U single point with band energies (10 atoms, 7×7×7 k-mesh, bands at 44 k-points): 5 s on 16 vCPUs (AMD EPYC).", "Together these used 6.5 vCPU-minutes and 4 s of an H100."]}}